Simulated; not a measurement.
{"series": "Exchange of dmp in InMe2(dmp) with a co-reactant, in the gas", "what_changes": "the co-reactant", "about": "These values are gathered from the members' own records, and the series may have further members that aren't given here. A pair of members is compared in the methods that have both. The methods disagree on it if two put it in opposite orders, each by more than any stated margin, and it's otherwise too close to tell if one is within that margin. Signs are counted likewise. A percentage is null where the mean size is within the margin. Agreement between methods doesn't show that they're right.", "quantities": [{"quantity": "the reaction's enthalpy at 298 K, in kJ/mol", "methods_and_checks": ["Single points, in Gaussian bases, on PBE0-D3(BJ) structures, with shared vibrational and spin–orbit terms. CCSD(T) is in a triple-zeta basis, with MP2's correction to quadruple zeta. A member may never have been made. The check that follows covers only the members that are marked as within it. On 30 measured exchange enthalpies (nearly all the mean, per ligand, of replacing all of a centre's halides, methyls or hydrides with HF or water), ωB97M-V is off by a mean of 5 kJ/mol (11%), and passes the marks that were set beforehand."], "members": [{"member": "HF, which leaves F on the centre and gives H–dmp", "ωB97M-V": -45.8, "PBE0-D3(BJ)": -47.3, "r²SCAN-D4": -59.1, "ωB97M(2)": -43.3, "CCSD(T)": -34.4}, {"member": "NH3, which leaves NH2 on the centre and gives H–dmp", "ωB97M-V": 24.6, "PBE0-D3(BJ)": 21.7, "r²SCAN-D4": 19.2, "ωB97M(2)": 25.7, "CCSD(T)": 28.8}, {"member": "H2O, which leaves OH on the centre and gives H–dmp", "ωB97M-V": 0.9, "PBE0-D3(BJ)": -1.5, "r²SCAN-D4": -10.1, "ωB97M(2)": 0.7, "CCSD(T)": 6.2}], "agreement": {"margin": 4.0, "all methods": {"on_each_member's_sign": {"agree": 2, "disagree": 1}, "on_each_pair's_order": {"agree": 3, "disagree": 0}}, "PBE0-D3(BJ) against ωB97M-V": {"on_each_member's_sign": {"agree": 2, "disagree": 0, "too_close_to_tell": 1}, "on_each_pair's_order": {"agree": 3, "disagree": 0}, "mean_difference": -2.27, "mean_absolute_difference_as_percent_of_the_mean_size": 9.5, "mean_absolute_difference_in_changes_between_members_as_percent_of_their_mean_size": 2.0}, "r²SCAN-D4 against ωB97M-V": {"on_each_member's_sign": {"agree": 2, "disagree": 0, "too_close_to_tell": 1}, "on_each_pair's_order": {"agree": 3, "disagree": 0}, "mean_difference": -9.9, "mean_absolute_difference_as_percent_of_the_mean_size": 41.7, "mean_absolute_difference_in_changes_between_members_as_percent_of_their_mean_size": 11.2}, "ωB97M(2) against ωB97M-V": {"on_each_member's_sign": {"agree": 2, "disagree": 0, "too_close_to_tell": 1}, "on_each_pair's_order": {"agree": 3, "disagree": 0}, "mean_difference": 1.13, "mean_absolute_difference_as_percent_of_the_mean_size": 5.3, "mean_absolute_difference_in_changes_between_members_as_percent_of_their_mean_size": 3.8}, "CCSD(T) against ωB97M-V": {"on_each_member's_sign": {"agree": 2, "disagree": 0, "too_close_to_tell": 1}, "on_each_pair's_order": {"agree": 3, "disagree": 0}, "mean_difference": 6.97, "mean_absolute_difference_as_percent_of_the_mean_size": 29.3, "mean_absolute_difference_in_changes_between_members_as_percent_of_their_mean_size": 10.2}}}, {"quantity": "the saddle point's enthalpy over the separate reactants at 298 K, in kJ/mol", "methods_and_checks": ["Single points, in Gaussian bases, on PBE0-D3(BJ) structures, with shared vibrational and spin–orbit terms. CCSD(T) is in a triple-zeta basis, with MP2's correction to quadruple zeta. A member may never have been made. The check that follows covers only the members that are marked as within it. A check on 9 measured activation energies (of β-hydride elimination from alkyls of B, Al and Ga, and of the decay of SiH4, Si2H6 and GeH4) missed its marks, as only 5 gave a saddle in PBE0. With ωB97M-V added for such saddles, 9 of the same cases give one, and ωB97M-V is off by a mean of 10 kJ/mol (6.3%), and most on Si2H6, whose saddle lies under its products. Its changes between like molecules are 83% off, and too few are clear for a verdict. Any complex of the two reactants isn't calculated here. Where a Lewis acid meets a base such as NH3 or H2O, the barrier from their complex can be higher by 100 kJ/mol or more."], "members": [{"member": "HF, which leaves F on the centre and gives H–dmp", "ωB97M-V": 21.0, "PBE0-D3(BJ)": 15.7, "r²SCAN-D4": 0.8, "ωB97M(2)": 26.1, "CCSD(T)": 31.6}, {"member": "NH3, which leaves NH2 on the centre and gives H–dmp", "ωB97M-V": 112.2, "PBE0-D3(BJ)": 101.5, "r²SCAN-D4": 92.7, "ωB97M(2)": 115.6, "CCSD(T)": 115.9}, {"member": "H2O, which leaves OH on the centre and gives H–dmp", "ωB97M-V": 73.9, "PBE0-D3(BJ)": 66.6, "r²SCAN-D4": 52.8, "ωB97M(2)": 76.9, "CCSD(T)": 79.5}], "agreement": {"margin": 4.0, "all methods": {"on_each_member's_sign": {"agree": 2, "disagree": 0, "too_close_to_tell": 1}, "on_each_pair's_order": {"agree": 3, "disagree": 0}}, "PBE0-D3(BJ) against ωB97M-V": {"on_each_member's_sign": {"agree": 3, "disagree": 0}, "on_each_pair's_order": {"agree": 3, "disagree": 0}, "mean_difference": -7.77, "mean_absolute_difference_as_percent_of_the_mean_size": 11.3, "mean_absolute_difference_in_changes_between_members_as_percent_of_their_mean_size": 5.9}, "r²SCAN-D4 against ωB97M-V": {"on_each_member's_sign": {"agree": 2, "disagree": 0, "too_close_to_tell": 1}, "on_each_pair's_order": {"agree": 3, "disagree": 0}, "mean_difference": -20.3, "mean_absolute_difference_as_percent_of_the_mean_size": 29.4, "mean_absolute_difference_in_changes_between_members_as_percent_of_their_mean_size": 1.8}, "ωB97M(2) against ωB97M-V": {"on_each_member's_sign": {"agree": 3, "disagree": 0}, "on_each_pair's_order": {"agree": 3, "disagree": 0}, "mean_difference": 3.83, "mean_absolute_difference_as_percent_of_the_mean_size": 5.6, "mean_absolute_difference_in_changes_between_members_as_percent_of_their_mean_size": 2.3}, "CCSD(T) against ωB97M-V": {"on_each_member's_sign": {"agree": 3, "disagree": 0}, "on_each_pair's_order": {"agree": 3, "disagree": 0}, "mean_difference": 6.63, "mean_absolute_difference_as_percent_of_the_mean_size": 9.6, "mean_absolute_difference_in_changes_between_members_as_percent_of_their_mean_size": 7.6}}}]}